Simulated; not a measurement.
{"formula": "Y3Ir2Au", "space_group": "P4/mmm", "property": "Bader charges", "method": {"name": "r²SCAN, with Bader's analysis of the density", "program": "our DFT code", "known_error": "In our tests on over 100 crystals, our DFT code's and VASP's mean charges of an element differed by 0.01 e in the median, and by about 0.3 e at most, in perchlorates, where our DFT code's match a calculation with all the electrons."}, "notes": ["A Bader charge is not an oxidation state: in a salt it's usually smaller, and in an alloy it also counts how the atoms share the space.", "Our own script averages the atoms' charges, and gives any maximum of the density on a bond between two like atoms of a non-metal or metalloid to those atoms.", "Electrons between the atoms, as in an electride, count as an atom's unless the density has a maximum there.", "The values leave out spin–orbit coupling."], "caution": "The crystal's structure or ground state is in some doubt; see the notes after the results.", "structure": {"cell": {"a": 3.418, "c": 10.776}, "sites": [["Y", "1a", 0, 0, 0], ["Y", "2g", 0, 0, 0.3188], ["Ir", "2h", 0.5, 0.5, 0.1625], ["Au", "1d", 0.5, 0.5, 0.5]], "relaxed_in": "r²SCAN", "starting_structure": "a calculated one from the Alexandria database"}, "values": {"mean_charges_e": {"Y": 1.7, "Ir": -1.84, "Au": -1.42}, "mean_basin_volumes_Å3": {"Y": 14.3, "Ir": 27.3, "Au": 28.4}}, "ground_state": {"method": "r²SCAN", "program": "our DFT code", "energy_above_hull_meV_per_atom": 4, "magnetic_order": "antiferromagnetic", "kind_of_order_is_decided_in_this_method": false}, "notes_on_the_results": {"notes": ["The remaining notes are on the crystal's structure and ground state.", "The magnetic order is undecided, since the lowest states are too close to rank with confidence. DFT often gives a metal weak moments that the real one lacks, so this one's may not be real."]}, "run_times": {"this_property": ["Our DFT code, r²SCAN single point with Bader charges (6 atoms, 726 k-points, spin-polarised): 1.8 min on 4 vCPUs (AMD EPYC)."]}}